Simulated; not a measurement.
{"formula": "Y2NiZnC", "space_group": "P4/mmm", "property": "Bader charges", "method": {"name": "r²SCAN, with Bader's analysis of the density", "program": "our DFT code", "known_error": "In our tests on over 100 crystals, our DFT code's and VASP's mean charges of an element differed by 0.01 e in the median, and by about 0.3 e at most, in perchlorates, where our DFT code's match a calculation with all the electrons."}, "notes": ["A Bader charge is not an oxidation state: in a salt it's usually smaller, and in an alloy it also counts how the atoms share the space.", "Our own script averages the atoms' charges, and gives any maximum of the density on a bond between two like atoms of a non-metal or metalloid to those atoms.", "Electrons between the atoms, as in an electride, count as an atom's unless the density has a maximum there."], "structure": {"cell": {"a": 4.979, "c": 3.652}, "sites": [["Y", "2e", 0, 0.5, 0.5], ["Ni", "1a", 0, 0, 0], ["Zn", "1c", 0.5, 0.5, 0], ["C", "1b", 0, 0, 0.5]], "relaxed_in": "r²SCAN", "starting_structure": "a calculated one from the Alexandria database"}, "values": {"mean_charges_e": {"Y": 1.63, "Ni": -0.31, "Zn": -1.32, "C": -1.63}, "mean_basin_volumes_Å3": {"Y": 16.1, "Ni": 17.4, "Zn": 27.3, "C": 13.7}}, "ground_state": {"method": "r²SCAN", "program": "our DFT code", "energy_above_hull_meV_per_atom": 76, "magnetic_order": "none"}, "run_times": {"this_property": ["Our DFT code, r²SCAN single point with Bader charges (5 atoms, 900 k-points): 10 s on 4 vCPUs (AMD EPYC)."]}}